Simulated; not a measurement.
{"formula": "C3H4BN2Cl3", "space_group": "P-1", "property": "point defect", "of": {"defect": "Cl vacancy", "site": ["Cl", "2i", 0.2551, 0.251, 0.9363]}, "method": {"name": "r²SCAN+rVV10 supercell at one k-point, searched from several starting structures in PBEsol, corrected for its size, and set against HSE06's band edges", "program": "VASP 6.6.1, with our DFT code for the band edges and the permittivity, and pydefect 0.10.1 for the correction", "known_error": "Seven anion vacancies' levels were 0.6 eV from measured ones on average; formation energies were 0.5 eV off for Schottky and Frenkel pairs, nearly all in halides, and a like calculation of neutral oxygen vacancies was 0.8 eV off."}, "notes": ["Charges from +3 to −1 were calculated, in a supercell of 78 atoms whose images lie 10.6 Å apart. There, at one mean-value k-point, away from Γ, VASP relaxed eleven defect structures with PBEsol, and then, with r²SCAN+rVV10, the best at each charge that the defect held. A relaxation stops, often at its first step in the second functional, once it is predicted to gain under 4 meV more in the first or 8 meV in the second, and that gain is counted. One that runs out of steps may have up to 50 meV left. The size correction (after Kumagai and Oba) uses a static permittivity of 3.2 to 4.1 by axis. Of two sites it is on the one that is lowest at a charge of +1, by 0.17 eV in PBEsol. Its other charges were started only there, and on another site its levels may differ.", "The remaining notes are on the crystal's structure and ground state.", "In a crystal of molecules, the gap in r²SCAN+rVV10 was typically 35 to 45% narrower than by G₀W₀ in our tests."], "caution": "Some of these results are doubtful; see the notes after them.", "values": {"host_band_gap_eV": 5.69, "stable_charges": [1, -1], "transition_levels": [{"charges": "+1/-1", "above_valence_band_eV": 2.86, "below_conduction_band_eV": 2.83}], "formation_energy_with_fermi_level_at_valence_band_top_eV": {"+1": -0.27, "0": 2.98, "-1": 5.45}, "formation_energy_with_fermi_level_in_mid_gap_eV": 2.58, "growth_for_these_energies": {"chemical_potentials_from_elements_at_0_K_eV": {"Cl": -0.71}, "in_equilibrium_with": ["the phases into which the crystal would decompose, in its place", "solid BN from the Materials Project", "solid NH₄Cl from the Materials Project", "solid BNH₃Cl₃ (structure by analogy)"]}, "capture_of_a_carrier": {"charge_before": 0, "captures": "electron", "zero_phonon_line_eV": 3.22, "relaxation_energy_eV": 3.3, "mean_phonon_energy_meV": null, "huang_rhys_factor": null, "classical_barrier_to_nonradiative_capture_eV": null, "emission_peak_if_radiative_eV": null, "emission_width_at_300_K_eV": null}}, "structure": {"cell": {"a": 5.986, "b": 7.166, "c": 8.467, "alpha": 84.48, "beta": 80.77, "gamma": 71.25}, "sites": [["C", "2i", 0.0252, 0.1388, 0.3188], ["C", "2i", 0.0538, 0.6624, 0.6693], ["C", "2i", 0.3006, 0.74, 0.7969], ["H", "2i", 0.0198, 0.4324, 0.382], ["H", "2i", 0.1263, 0.0414, 0.7898], ["H", "2i", 0.1768, 0.0269, 0.3588], ["H", "2i", 0.4476, 0.7313, 0.8589], ["B", "2i", 0.402, 0.3688, 0.7608], ["N", "2i", 0.1318, 0.9051, 0.7619], ["N", "2i", 0.2573, 0.5884, 0.7419], ["Cl", "2i", 0.2551, 0.251, 0.9363], ["Cl", "2i", 0.2942, 0.6513, 0.2042], ["Cl", "2i", 0.4097, 0.2437, 0.5769]], "relaxed_in": "r²SCAN+rVV10", "starting_structure": "a measured one from the Crystallography Open Database"}, "ground_state": {"method": "r²SCAN+rVV10", "program": "our DFT code", "energy_above_hull_meV_per_atom": 143, "magnetic_order": "none"}, "notes_on_the_results": {"notes": ["Aligned by the mean electrostatic potential, HSE06's valence-band top lies 0.47 eV below r²SCAN+rVV10's, and its conduction-band bottom 0.45 eV above r²SCAN+rVV10's, whose gap is 4.78 eV with the supercell's settings. Unless it is said below, a deep level stays put while those edges move, so its depth changes by that edge's shift.", "The level (+1/−1) takes more than one electron at once (negative U), and there the charge 0 lies 0.39 eV higher.", "At a charge of +1, its nearest B (at first 1.87 Å away) moves about 0.55 Å outwards. At a charge of −1, one H atom nearby moves 2.5 Å, into the empty site, and then has 1 B at 1.20 Å, while one other H atom moves 2.0 Å towards the site.", "By these energies the crystal can't form from Cl₂, H₂ and N₂ at 1000 K and 1 bar (−1.20 eV for Cl, −0.71 eV for H and −1.03 eV for N), so, of the growths that its competing phases allow, the one that needs the least of those gases is taken, whether or not it is the best. These energies put the crystal 141 meV per atom above its competing phases of other formulas, so it is taken as level with them, which narrows the chemical potentials' range or fixes them.", "At a charge of 0 the defect can capture an electron from the conduction-band bottom, which frees 3.22 eV. The atoms then rearrange, by 10.5 amu^½ Å in mass-weighted distance, and give 3.30 eV to phonons, which is more than that, so it gives off no light. Of that relaxation, 0.09 eV is the correction for the cell's size, mostly for the ions' polarisation beyond it. The motion and its forces are only those within the cell. An atom moves by 1.5 Å or more, so that distance is too long if a like site lies nearer. By the forces that set off that motion, the phonons' mean energy is 21 meV, and so the Huang–Rhys factor is 158. The two states' parabolas cross 0.00 eV up, which is the classical barrier to capture without light. Any error in HSE06's gap passes into these energies. This capture is at the level (0/−1), 2.47 eV above the valence-band top and 3.22 eV below the conduction-band bottom. That isn't among the levels above, since the state at a charge of 0 misses being stable by 0.39 eV where it comes nearest. In that state, with one unpaired electron and 56% of the atoms' spin on one B, its nearest B (at first 1.87 Å away) moves about 0.1 Å outwards. One pair of parabolas doesn't describe so long a move, so the phonons' energy, the Huang–Rhys factor and the barrier can't be trusted. The electron is taken from its band's edge, though by this method it first traps itself in this crystal, by 0.63 eV, which would lower the zero-phonon line by as much. In our tests in GaN, this method's emission peaks were 0.15 to 0.9 eV too low.", "It didn't settle on every site, so a lower one may have been missed.", "With the Fermi level less than 0.27 eV above the valence-band top, or less than 0.24 eV below the conduction-band bottom, its energy is below zero, so it would form until it had pushed the Fermi level back. No growth is in equilibrium with so unstable a crystal. Its own atoms' chemical potentials are on average 0.14 eV higher than those that are used, and one element's may be many times that, which would shift the formation energies, but not the levels.", "Only the nearest neighbours are listed, so longer bonds may be left out. HSE06 often makes so wide a gap too narrow, by a few tenths of an eV or, in the widest, by over 2 eV, so levels may lie further from one edge or both than is given, and one just inside the true gap may be missed. The edges' error also passes into the formation energies of charged states, and of those with a shallow or localised carrier."]}, "run_times": {"this_property": ["Our DFT code, r²SCAN single point (26 atoms, 32 k-points): 13 s on 4 vCPUs (AMD EPYC).", "Our DFT code, r²SCAN single point (26 atoms, 140 k-points): 17 s on 16 vCPUs (AMD EPYC).", "Our DFT code, r²SCAN single point with band energies, 4 runs (26 atoms): from 7 s (32 k-points, bands at 31 k-points) to 13 s (32 k-points, bands at 131 k-points) on 16 vCPUs, summing to 38 s.", "Our DFT code, HSE06 single point with band energies (26 atoms, 18 k-points, bands at 2 k-points): 1.8 min on 16 vCPUs (Intel Xeon).", "Our DFT code, r²SCAN DFPT Γ-point phonons, permittivity and Born charges with their ground state (26 atoms, 32 k-points, further k-points of its own for the field's response): 63 s on 16 vCPUs (Intel Xeon).", "pydefect, finite-size charge corrections, 12 runs: 2 to 3 s each on 4 vCPUs (AMD EPYC), summing to 26 s.", "Its runs, timed or not, include those on the perfect crystal, and any on an element, but not those behind its hull of competing phases."]}}